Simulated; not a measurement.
{"formula": "CuAu6Al", "space_group": "I4/mmm", "property": "optical response and colour of a metal", "method": {"name": "r²SCAN", "program": "dft", "known_error": "In our tests on 21 metals, its reflectance near 633 nm missed the measured one by 4 percentage points in the median, but by 19 to 28 in copper, TiN and AuAl₂, and in an earlier test by 38 in VN."}, "notes": ["The spectrum is that of independent particles, without local fields or spin–orbit coupling. The free electrons' damping isn't calculated, but taken as 0.1 eV. The transitions between bands are smeared by 0.1 eV, and their lifetimes, which would smooth peaks and dips, are left out.", "A reflectance is a flat surface's at normal incidence, and the colour is that of its mirror reflection in daylight. They and ε are means over polarisations. The film is free-standing and has that mean ε, and the sunlight is AM1.5G. The sphere is far smaller than the wavelength, and a value for a range is a mean over photon energy.", "r²SCAN puts the filled d bands of Au too high, so any transitions from them begin too low, in a true metal by some tenths of an eV.", "The lowest plasmon is taken as the first energy at which ε₁ rises through zero with an ε₂ under 2, or under 5 if that zero is sharp."], "values": {"unscreened_plasma_energy_of_free_electrons_eV": 7.12, "least_unscreened_plasma_energy_over_polarisations_eV": 6.07, "polarisation_of_plasmon_and_onset": "across c", "lowest_plasmon_eV": null, "interband_onset_eV": null, "reflectance_percent": {"450 nm": 50, "550 nm": 65, "633 nm": 82, "650 nm": 84}, "permittivity_at_633_nm": {"ε1": -14, "ε2": 5.9}, "interband_ε2": {"0.5 eV": 139, "0.75 eV": 48, "1 eV": 28, "1.25 eV": 19, "1.5 eV": 11, "2 eV": 5.3, "3 eV": 8.4, "5 eV": 4.7}, "plasmonic_quality_−ε1/ε2_at_633_nm": 2.3, "colour_CIELAB": {"L*": 86, "a*": 6, "b*": 15, "C*": 16}, "sunlight_absorbed_by_an_opaque_piece_percent": 22, "daylight_through_a_10_nm_film_percent": 44, "width_of_hyperbolic_range_eV": 0.0, "absorption_of_a_small_sphere_in_water_um2_per_um3": {"400 to 700 nm": 27, "700 to 1350 nm": 1.6}, "mean_interband_ε2_from_800_to_2500_nm": 40}, "structure": {"cell": {"a": 4.104, "c": 15.532}, "sites": [["Cu", "2a", 0, 0, 0], ["Au", "4e", 0, 0, 0.248], ["Au", "8g", 0, 0.5, 0.1118], ["Al", "2b", 0, 0, 0.5]], "relaxed_in": "r²SCAN", "starting_structure": "a guess, made by putting other elements into another crystal's structure, and relaxing or resizing it with learned potentials"}, "ground_state": {"method": "r²SCAN", "program": "dft", "energy_above_hull_meV_per_atom": 0, "magnetic_order": "none"}, "notes_on_the_results": {"notes": ["The free electrons' plasma energy is 7.12 eV (7.6 across c and 6.1 along c). The plasmon is given for light polarised across c, where the crystal conducts best. That polarisation's ε₁ first rises through zero at 5.19 eV, but with an ε₂ of 4.9 that is too damped to count as a plasmon. With such a loss a zero counts only if its width is under a fifth of its energy, and this one's width is more than that energy. That polarisation has no plasmon up to 23 eV.", "Up to 8 eV, the mean ε₂ of the transitions between bands has a local peak of 8.4 at 3.2 eV. For light polarised across c, the ε₂ of the transitions between bands is already over 1 at 0.3 eV, the lowest energy that is looked at, so no onset is given.", "The absorption of a small sphere of it in water has no strong, clear peak between 0.5 and 5 eV, but rises to 82 μm² per μm³ by 5 eV. The sphere's plasmon needs ε₁ near −3.5 and a small ε₂.", "From 7.00 eV to 7.46 eV, ε₁ is negative for one polarisation and positive for another, and that is the widest of several such stretches. But to count as hyperbolic it has to be larger in size than ε₂ in both, and no such range is 0.05 eV wide. Within that stretch it comes nearest at 7.32 eV, where ε is −0.08 + 4.0i across c and 0.16 + 4.0i along c."]}, "run_times": {"this_property": ["r²SCAN single point with independent-particle optics (8 atoms, 512 k-points, 111 bands, k·p interpolation between the k-points): 75 s on 4 vCPUs (AMD EPYC)."]}}